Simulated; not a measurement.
{"material": "amorphous SiO₂/largely crystalline HfO₂ with an oxide layer of 75% Y and 25% Mg", "family": "dipole layers between amorphous silica and largely crystalline hafnia", "design": {"dopant": "Mg", "codopant": "Y", "share": 75}, "added_cations_1e14_per_cm2": {"Mg": 1.81, "Y": 5.44}, "method": "Learned potentials made this structure. NEP89 quenched the two films, and PET-MAD relaxed them, and then, with every mass set to 25 u, melted the middle of the stack at 5000 K, held it at 3200 K for 4.5 ps, cooled it to 1400 K in 9 ps and then to 100 K, and relaxed it. r²SCAN at 500 eV (PAW, Γ point, dipole correction) then relaxed it for up to 12 steps, towards 0.12 eV/Å. Atoms tagged 0 stayed where the potentials put them, and those tagged 2 moved as one body. The undoped stacks' and crystalline oxides' values were calculated beforehand in the DFT code, with the same PAW files. A threshold shift is the vacuum step of a blank, which is the same stack with a layer of HfO₂, less this stack's.", "check_against_measurements": "This method missed its check: for six elements, differences between mean shifts were 0.32 V off, where 0.25 was allowed and predicting no change gives 0.44. That supports a large change's direction, and not its size. The other quantities are unchecked. Measured with Y alone, in other stacks: −0.14 V for 0.1 nm of its oxide, and −0.22 V for 0.7 nm (Zheng et al., IEEE Transactions on Electron Devices, 2022).", "limits": "There is no silicon channel, gate metal or fixed charge, and the layer was put at the interface by hand. The potentials have no explicit long-range electrostatics. PET-MAD's energies favour large dipoles more than r²SCAN's do, so it probably exaggerates differences between layers. The slab's free faces can set its gap. The melt's height is fixed by an assumed volume for each oxide, which the added thickness mostly repeats.", "note": "This is one small glass. Its step scatters from glass to glass by 0.6 to 1.2 V, depending on the layer, so only the mean of many is a prediction. A state's shares are as the DFT code divides it among the atoms, and another division would give other shares.", "zero_of_the_shifts": "The blank only adds HfO₂ to HfO₂, which should shift nothing, yet its vacuum step lies 0.26 ± 0.05 V from that of the stack with no layer, for an unknown cause. So the zero of these shifts is unsure by about that much, and those from the blank were mostly more negative than the measured ones.", "threshold_shift_of_all_cells_V": {"mean": -0.417, "standard_error": 0.074, "cells": 127, "mean_from_the_stack_with_no_layer": -0.151}, "r2SCAN": {"vacuum_step_hafnia_less_silica_eV": -1.194, "slab_gap_eV": 4.233, "highest_filled_state_shares": {"Si": 0.01, "O": 0.93, "Hf": 0.02, "Y": 0.02, "Mg": 0.01}, "lowest_empty_state_shares": {"Si": 0.0, "O": 0.4, "Hf": 0.6, "Y": 0.0, "Mg": 0.0}, "threshold_shift_V": -0.28, "largest_force_left_eV_per_angstrom": 0.12, "dopants": {"Mg": {"effective_coordination_number": 4.55, "oxygen_bond_angstrom": 2.059, "share_of_its_oxygens_on_Si": 0.25, "share_of_its_oxygens_on_Hf": 0.75}, "Y": {"effective_coordination_number": 4.73, "oxygen_bond_angstrom": 2.246, "share_of_its_oxygens_on_Si": 0.62, "share_of_its_oxygens_on_Hf": 0.42}}, "Si_O_Si_bridges": 41, "oxygens_on_one_Si": 14, "O_O_bonds": 0}, "structure_from_the_learned_potentials": {"cell_angstrom": [10.5, 10.5, 29.0], "elements": "Si Si O O O O O Si O O Si O O O Si O O O Si O O Si Si O O O O Si O O O O Si O Si O Si O Si O O O O O Si O Si Si Si O O Si Si O O O O O O Si O O O O O Si O Si Si O Si O O O O Hf O Hf Hf Hf O O O O O O Hf Hf Hf O O O Hf Hf Hf O O O O O Hf O O O O Hf Hf O O Hf O Hf O O O Hf Hf O O O Hf Hf O O Hf O Hf Hf O Hf O Hf O O O O O O O O O O O O Y O O Y O Y O O O O Y O O Y Mg Y Mg O O", "tags": "0001110101000000110010010001101100011110110111111000000001011011000101102221221221121121121221121121222211112222121212121211112221221111111122221111111111111111111", "positions_angstrom": [[7.484, 8.54, 6.232], [7.099, 0.85, 6.221], [1.597, 6.34, 5.89], [4.993, 0.678, 12.576], [5.695, 5.317, 12.021], [7.645, 0.445, 12.538], [4.735, 9.194, 8.899], [1.881, 7.799, 11.306], [6.748, 2.186, 5.355], [0.477, 0.78, 11.086], [2.865, 2.581, 6.358], [6.34, 3.605, 7.465], [8.898, 7.745, 6.279], [1.711, 3.65, 5.921], [1.023, 4.974, 6.532], [5.766, 0.5, 7.121], [4.299, 7.563, 14.63], [8.304, 4.997, 12.265], [5.43, 6.338, 5.996], [4.28, 2.982, 5.717], [6.253, 2.714, 11.591], [6.027, 9.98, 8.371], [9.657, 0.68, 8.051], [9.704, 2.967, 11.344], [5.428, 6.012, 7.611], [2.886, 7.628, 7.847], [1.308, 4.886, 8.134], [7.1, 6.052, 12.678], [1.533, 6.489, 10.311], [9.919, 5.189, 6.34], [6.638, 0.083, 9.716], [0.493, 4.959, 12.503], [6.574, 5.019, 8.248], [10.076, 2.051, 8.846], [5.82, 3.424, 5.924], [1.641, 3.051, 10.207], [6.422, 1.491, 12.707], [6.926, 5.766, 14.291], [3.47, 6.276, 15.082], [6.456, 7.503, 5.566], [3.595, 1.345, 10.348], [9.87, 5.144, 10.083], [7.07, 8.876, 7.781], [2.696, 7.043, 12.424], [5.684, 4.079, 10.962], [6.607, 4.649, 9.782], [9.721, 4.576, 11.619], [3.57, 1.167, 11.985], [0.915, 10.35, 12.352], [3.097, 2.569, 7.957], [2.08, 8.963, 5.761], [1.762, 10.338, 6.591], [2.645, 7.499, 6.242], [8.332, 1.097, 7.241], [2.472, 10.2, 8.035], [7.482, 9.965, 5.421], [10.321, 6.966, 8.291], [2.631, 8.783, 10.269], [4.007, 6.961, 5.553], [0.53, 5.851, 9.221], [2.51, 0.074, 12.519], [2.395, 1.121, 5.837], [9.377, 10.068, 9.183], [4.121, 3.898, 10.288], [0.201, 0.15, 6.921], [9.241, 6.435, 7.169], [7.943, 5.784, 7.861], [0.198, 2.188, 10.344], [3.154, 8.936, 8.769], [0.649, 8.761, 11.891], [3.133, 2.7, 9.582], [5.884, 4.93, 5.268], [5.59, 4.223, 21.715], [5.593, 7.724, 21.708], [8.118, 0.73, 21.909], [7.872, 5.978, 18.441], [8.115, 7.728, 21.906], [4.334, 0.723, 23.292], [5.71, 0.598, 19.618], [9.584, 4.226, 23.304], [2.864, 7.72, 21.899], [4.169, 6.254, 19.302], [6.46, 4.246, 18.191], [0.343, 0.736, 21.711], [1.939, 6.266, 15.706], [1.289, 5.965, 20.02], [4.335, 4.221, 23.298], [10.39, 5.703, 15.834], [0.456, 7.952, 19.51], [5.624, 2.475, 23.672], [8.946, 4.453, 19.286], [0.34, 4.224, 21.721], [9.584, 7.726, 23.293], [7.958, 2.745, 18.381], [0.413, 4.173, 19.506], [3.184, 2.469, 23.727], [1.584, 9.531, 20.129], [9.699, 7.377, 15.072], [0.376, 9.478, 23.655], [6.977, 2.345, 20.104], [1.752, 9.474, 22.188], [0.342, 7.722, 21.711], [2.868, 0.726, 21.902], [3.185, 9.471, 23.713], [9.702, 9.832, 19.169], [0.614, 0.713, 19.502], [5.031, 4.317, 19.562], [6.633, 6.027, 20.1], [8.434, 5.981, 23.726], [9.587, 0.727, 23.296], [5.595, 0.734, 21.713], [1.748, 2.474, 22.201], [9.956, 2.253, 18.436], [5.624, 9.474, 23.66], [7.154, 9.358, 15.828], [7.0, 5.976, 22.198], [3.192, 2.145, 17.695], [8.116, 4.227, 21.918], [7.441, 7.577, 12.259], [3.186, 5.976, 23.724], [5.416, 7.878, 19.6], [7.003, 9.478, 22.196], [4.498, 2.214, 19.37], [9.209, 7.479, 18.521], [8.226, 9.429, 17.804], [4.723, 1.717, 16.506], [4.333, 7.721, 23.288], [1.748, 5.971, 22.2], [8.437, 9.477, 23.724], [2.622, 5.996, 17.826], [0.374, 5.978, 23.672], [7.0, 2.477, 22.203], [3.23, 4.083, 18.432], [8.019, 2.493, 16.388], [6.91, 9.378, 20.071], [4.27, 5.973, 16.536], [6.622, 7.659, 17.917], [6.336, 2.197, 14.201], [1.484, 2.536, 20.082], [0.727, 4.985, 17.656], [8.436, 2.476, 23.732], [5.624, 5.975, 23.664], [0.376, 2.473, 23.675], [2.864, 4.222, 21.915], [4.017, 2.861, 14.684], [9.974, 3.914, 15.13], [1.677, 0.857, 17.837], [6.125, 7.334, 15.666], [1.718, 7.729, 18.08], [0.03, 1.913, 16.168], [0.101, 0.133, 13.707], [9.466, 10.33, 16.473], [3.569, 4.939, 14.142], [7.108, 0.674, 18.063], [2.564, 4.916, 12.124], [8.374, 5.495, 16.596], [3.221, 2.616, 12.67], [8.064, 9.58, 10.798], [6.584, 1.102, 15.999], [9.061, 9.287, 14.54], [7.931, 4.083, 15.149], [4.508, 9.578, 19.137], [2.226, 2.699, 15.987]]}, "structure_after_r2SCAN": {"cell_angstrom": [10.5, 10.5, 29.0], "elements": "Si Si O O O O O Si O O Si O O O Si O O O Si O O Si Si O O O O Si O O O O Si O Si O Si O Si O O O O O Si O Si Si Si O O Si Si O O O O O O Si O O O O O Si O Si Si O Si O O O O Hf O Hf Hf Hf O O O O O O Hf Hf Hf O O O Hf Hf Hf O O O O O Hf O O O O Hf Hf O O Hf O Hf O O O Hf Hf O O O Hf Hf O O Hf O Hf Hf O Hf O Hf O O O O O O O O O O O O Y O O Y O Y O O O O Y O O Y Mg Y Mg O O", "tags": "0001110101000000110010010001101100011110110111111000000001011011000101102221221221121121121221121121222211112222121212121211112221221111111122221111111111111111111", "positions_angstrom": [[7.484, 8.54, 6.232], [7.099, 0.85, 6.221], [1.597, 6.34, 5.89], [5.177, 0.426, 12.238], [5.747, 5.042, 11.989], [7.814, 0.253, 12.368], [4.735, 9.194, 8.899], [1.869, 7.82, 11.32], [6.748, 2.186, 5.355], [0.648, 0.774, 10.97], [2.865, 2.581, 6.358], [6.34, 3.605, 7.465], [8.898, 7.745, 6.279], [1.711, 3.65, 5.921], [1.023, 4.974, 6.532], [5.766, 0.5, 7.121], [4.437, 7.853, 14.035], [8.374, 4.863, 12.351], [5.43, 6.338, 5.996], [4.28, 2.982, 5.717], [6.418, 2.503, 11.284], [6.027, 9.98, 8.371], [9.657, 0.68, 8.051], [9.832, 2.942, 11.371], [5.428, 6.012, 7.611], [2.886, 7.628, 7.847], [1.308, 4.886, 8.134], [7.093, 5.94, 12.505], [1.518, 6.522, 10.302], [9.919, 5.189, 6.34], [6.677, 0.067, 9.692], [0.561, 5.041, 12.471], [6.574, 5.019, 8.248], [10.076, 2.051, 8.846], [5.82, 3.424, 5.924], [1.706, 3.074, 10.198], [6.555, 1.293, 12.428], [6.898, 5.854, 14.118], [3.544, 6.605, 14.509], [6.456, 7.503, 5.566], [3.609, 1.26, 10.254], [9.879, 5.136, 10.096], [7.07, 8.876, 7.781], [2.657, 7.0, 12.416], [5.766, 3.895, 10.849], [6.68, 4.649, 9.769], [9.797, 4.55, 11.632], [3.747, 1.076, 11.887], [1.056, 10.444, 12.3], [3.097, 2.569, 7.957], [2.08, 8.963, 5.761], [1.762, 10.338, 6.591], [2.645, 7.499, 6.242], [8.332, 1.097, 7.241], [2.472, 10.2, 8.035], [7.482, 9.965, 5.421], [10.321, 6.966, 8.291], [2.633, 8.776, 10.272], [4.007, 6.961, 5.553], [0.529, 5.851, 9.219], [2.649, 0.061, 12.482], [2.395, 1.121, 5.837], [9.412, 10.037, 9.153], [4.212, 3.808, 10.177], [0.201, 0.15, 6.921], [9.241, 6.435, 7.169], [7.943, 5.784, 7.861], [0.27, 2.185, 10.309], [3.154, 8.936, 8.769], [0.702, 8.84, 11.955], [3.174, 2.643, 9.556], [5.884, 4.93, 5.268], [5.776, 4.464, 21.173], [5.778, 7.964, 21.167], [8.303, 0.97, 21.368], [8.048, 6.174, 17.912], [8.3, 7.969, 21.364], [4.519, 0.964, 22.751], [5.848, 0.876, 19.085], [9.769, 4.466, 22.763], [3.049, 7.961, 21.358], [4.324, 6.506, 18.798], [6.613, 4.488, 17.631], [0.528, 0.977, 21.169], [2.043, 6.56, 15.188], [1.466, 6.196, 19.479], [4.52, 4.462, 22.756], [10.591, 5.796, 15.26], [0.623, 8.192, 18.999], [5.809, 2.716, 23.13], [9.118, 4.695, 18.805], [0.525, 4.464, 21.18], [9.769, 7.967, 22.752], [8.129, 2.981, 17.831], [0.568, 4.398, 18.966], [3.37, 2.71, 23.185], [1.76, 9.777, 19.597], [9.738, 7.45, 14.561], [0.561, 9.719, 23.114], [7.143, 2.609, 19.568], [1.937, 9.715, 21.646], [0.527, 7.963, 21.169], [3.053, 0.967, 21.36], [3.37, 9.712, 23.172], [9.827, 10.017, 18.814], [0.722, 0.934, 18.995], [5.211, 4.561, 19.032], [6.801, 6.246, 19.572], [8.619, 6.222, 23.184], [9.772, 0.968, 22.754], [5.78, 0.974, 21.171], [1.933, 2.714, 21.659], [10.102, 2.478, 17.969], [5.808, 9.715, 23.118], [7.276, 9.598, 15.43], [7.185, 6.217, 21.656], [3.286, 2.347, 17.341], [8.3, 4.467, 21.376], [7.392, 7.367, 11.836], [3.37, 6.217, 23.182], [5.564, 8.101, 19.082], [7.188, 9.719, 21.655], [4.619, 2.483, 18.998], [9.361, 7.693, 18.044], [8.334, 9.594, 17.497], [4.904, 1.873, 16.278], [4.518, 7.962, 22.746], [1.933, 6.211, 21.658], [8.622, 9.718, 23.182], [2.77, 6.268, 17.316], [0.559, 6.219, 23.13], [7.185, 2.718, 21.661], [3.47, 4.343, 17.85], [8.137, 2.615, 15.879], [7.096, 9.612, 19.517], [4.358, 6.406, 16.014], [6.784, 7.86, 17.422], [6.384, 2.067, 13.852], [1.706, 2.76, 19.5], [0.922, 5.204, 17.127], [8.621, 2.717, 23.19], [5.809, 6.216, 23.123], [0.561, 2.714, 23.133], [3.049, 4.463, 21.374], [4.362, 3.127, 14.487], [10.189, 3.934, 14.716], [1.774, 1.026, 17.324], [6.163, 7.643, 15.204], [1.867, 7.995, 17.559], [0.286, 1.953, 15.621], [0.296, 0.424, 13.634], [9.624, 10.432, 16.164], [3.699, 5.113, 13.819], [7.296, 0.913, 17.622], [2.618, 4.862, 11.953], [8.688, 5.551, 16.168], [3.543, 2.559, 12.55], [8.044, 9.342, 10.63], [6.734, 1.161, 15.636], [9.204, 9.46, 14.269], [8.164, 4.222, 14.729], [4.68, 9.818, 18.639], [2.46, 2.862, 15.563]]}, "run_times": ["melt and quench of 2 cells with the learned potential PET-MAD, 64 runs (163 atoms): 2,088 to 6,359 s each on 4 vCPUs (AMD EPYC, Intel Xeon).", "r²SCAN relaxation, 127 runs (163 atoms): 118 to 863 s each on 16 vCPUs (AMD EPYC, Intel Xeon).", "HSE06 single point, 4 runs (163 atoms): 732 to 803 s each on 16 vCPUs (AMD EPYC, Intel Xeon)."]}